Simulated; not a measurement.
{"material": "amorphous Ga₇₈Sn₂₂ oxide", "family": "amorphous oxide semiconductors", "design": {"base": "Ga", "second": "Sn", "second_percent": 22, "third": null, "third_percent": 0, "fourth": null, "fourth_percent": 0}, "nominal_atomic_percent": {"Ga": 29.89, "O": 61.69, "Sn": 8.43}, "method": "One cell of this glass, which learned potentials quenched from the melt and DFT then relaxed. One cell's values scatter about the glass's. Springs kept the hot anions from pairing. So fast a quench leaves more disorder than a real glass has, and the composition may really crystallise or unmix. VASP then calculated the cells in r²SCAN+rVV10 at one k-point, without spin. A cell counts as relaxed if no force is over 0.15 eV/Å. A learned potential proposes how the ions follow a strain or a field, and directions in which it slides are pinned. That can leave one cell's modulus a fifth too high. The moduli are Voigt's averages, an upper bound. Neighbours are counted within 1.32 times the cation's usual distance to its three nearest anions, and their means are over the cations. The mean bond length averages each kind of bond's median. The formation energy is from the elements' crystals and molecules, whose runs had their own cutoff and k-meshes, with no correction. The electrons' responses are plain r²SCAN's. The spectrum is of independent electrons on a finer mesh, with the empty bands raised by HSE06's shift. Tauc's line is fitted where α is 30,000 to 200,000 per cm, and no gap is given where it ends well below the cells' lowest transitions. The index is at 633 nm, from ε∞ in a finite field, with that spectrum's dispersion.", "check_against_measurements": {"summary": "Against measurements on dense films and bulk glasses of oxides and oxynitrides, this method's mean error, and its root-mean-square error in a change, were: density 1% low and 5% (45 cases); Young's modulus 18% low and 21% (29 cases); index 1% high and 3% (34 cases); dielectric constant κ 3% low and 37% (76 cases); Tauc gap 13% low and 23% (31 cases, and 1 with no value). Over amorphous materials of all sorts, they were 1% high and 2% for 50 bond lengths, and 1% high and 13% for 53 coordination numbers. No formation energy or thermal conductivity was compared.", "properties": {"density": {"bar": "met", "least_change_taken_as_resolved": "12%"}, "Young's modulus": {"bar": "missed, with an error in a change of 21% (23% among films), against a bar of 11% and 64% for predicting no change", "least_change_taken_as_resolved": "26%"}, "refractive index": {"bar": "missed, with an error in a change of 4.1% among films, against a bar of 3.5% and 19% for predicting no change", "least_change_taken_as_resolved": "7%"}, "dielectric constant κ": {"bar": "missed, with an error in a change of 37% (45% among films), against a bar of 15% and 90% for predicting no change", "least_change_taken_as_resolved": "57%"}, "mean bond length": {"bar": "missed, with an error in a change of 2.7% among films, against a bar of 2% and 22% for predicting no change", "least_change_taken_as_resolved": "4%"}, "mean coordination number": {"bar": "missed, with an error in a change of 13% (15% among films), against a bar of 10% and 69% for predicting no change", "least_change_taken_as_resolved": "17%"}}}, "atoms_in_the_cell": {"Ga": 30, "O": 63, "Sn": 9}, "density_g_per_cm3": 5.592, "youngs_modulus_gpa": 114.585, "mean_coordination": 4.846, "mean_bond_length_angstrom": 1.941, "formation_energy_ev_per_atom": -1.925, "static_dielectric_constant": 13.039, "refractive_index": 1.943, "bulk_modulus_gpa": 95.813, "shear_modulus_gpa": 44.048, "electronic_dielectric_constant": 3.644, "hse06_gap_between_levels_at_gamma_ev": 2.899, "failures": [], "structure_from_the_learned_potential": {"cubic_cell_side_angstrom": 10.763, "positions_angstrom": {"Ga": [[4.562, 1.093, 2.297], [4.637, 10.07, 7.307], [4.915, 6.381, 1.312], [4.421, 4.826, 7.405], [4.777, 7.366, 9.115], [7.013, 3.967, 2.254], [10.675, 5.128, 8.737], [7.732, 5.141, 7.687], [3.408, 2.023, 8.186], [2.221, 9.025, 9.042], [8.044, 3.125, 9.823], [10.138, 8.059, 7.855], [9.722, 7.017, 2.36], [1.259, 0.014, 6.782], [3.176, 4.595, 4.696], [3.509, 0.202, 10.654], [0.21, 6.353, 5.563], [10.472, 4.062, 3.601], [6.058, 2.532, 6.446], [9.932, 9.333, 4.836], [2.672, 5.706, 10.115], [3.415, 1.875, 4.939], [7.003, 8.137, 6.993], [7.999, 5.439, 4.71], [5.969, 9.062, 1.562], [2.047, 6.446, 2.511], [8.491, 10.046, 2.197], [6.143, 10.701, 4.595], [8.575, 1.919, 4.298], [0.688, 3.094, 6.164]], "O": [[6.412, 10.092, 6.33], [0.846, 10.025, 5.052], [6.438, 5.209, 3.759], [7.245, 6.796, 8.448], [7.664, 9.207, 0.727], [4.002, 5.879, 5.92], [0.809, 9.249, 7.935], [1.054, 4.862, 2.414], [0.671, 2.34, 0.105], [7.588, 2.005, 7.464], [5.599, 7.541, 2.517], [2.83, 3.053, 3.558], [1.214, 4.644, 5.232], [0.221, 3.43, 7.897], [2.503, 9.422, 2.783], [9.769, 5.924, 3.91], [10.289, 0.763, 7.379], [6.791, 1.729, 4.869], [8.821, 0.031, 5.115], [3.218, 4.112, 0.515], [5.647, 2.518, 1.829], [6.322, 3.217, 9.419], [3.039, 3.74, 7.864], [3.148, 6.713, 0.943], [5.782, 7.61, 10.682], [6.995, 7.111, 5.446], [4.513, 8.589, 4.773], [2.976, 9.92, 6.442], [4.407, 0.57, 4.068], [4.085, 1.796, 9.898], [10.058, 2.794, 5.031], [5.268, 8.295, 7.633], [2.909, 1.305, 1.475], [8.514, 1.106, 2.6], [8.86, 4.614, 9.067], [1.94, 9.875, 10.688], [9.74, 7.561, 9.587], [10.175, 10.551, 1.21], [6.203, 4.352, 7.011], [0.186, 2.505, 2.597], [9.127, 1.574, 9.891], [9.854, 7.903, 5.937], [6.774, 9.937, 3.08], [1.891, 1.697, 5.955], [4.872, 10.446, 1.094], [8.302, 3.326, 0.9], [4.487, 5.496, 9.217], [0.975, 5.174, 10.149], [1.902, 0.942, 8.468], [0.304, 6.38, 7.456], [4.691, 1.24, 7.073], [1.51, 7.223, 4.384], [0.621, 7.485, 1.679], [8.424, 3.729, 3.498], [3.678, 5.818, 3.344], [8.409, 9.175, 7.765], [4.427, 3.289, 5.503], [3.88, 9.948, 9.063], [9.522, 8.773, 3.12], [2.895, 7.362, 9.104], [5.951, 4.927, 0.993], [8.408, 6.468, 1.279], [8.858, 5.131, 6.259]], "Sn": [[9.712, 1.861, 1.163], [0.988, 9.45, 1.589], [8.325, 0.273, 7.06], [1.928, 3.091, 1.685], [2.571, 8.93, 4.709], [5.235, 6.778, 4.433], [4.997, 3.367, 0.046], [0.183, 1.787, 9.009], [7.944, 7.451, 10.37]]}}, "structure_relaxed_by_dft": {"cubic_cell_side_angstrom": 10.736, "positions_angstrom": {"Ga": [[4.554, 1.097, 2.282], [4.64, 10.036, 7.289], [4.849, 6.335, 1.391], [4.38, 4.819, 7.356], [4.781, 7.32, 9.094], [7.0, 3.97, 2.241], [10.593, 5.201, 8.777], [7.694, 5.116, 7.686], [3.374, 2.035, 8.141], [2.239, 9.003, 8.999], [8.003, 3.058, 9.77], [10.123, 8.022, 7.83], [9.696, 6.99, 2.361], [1.245, 0.015, 6.767], [3.188, 4.597, 4.646], [3.504, 0.224, 10.613], [0.23, 6.342, 5.552], [10.467, 4.046, 3.617], [6.038, 2.526, 6.433], [9.908, 9.317, 4.818], [2.642, 5.707, 10.09], [3.398, 1.879, 4.916], [6.992, 8.117, 6.994], [7.992, 5.418, 4.713], [5.956, 9.024, 1.5], [2.028, 6.454, 2.493], [8.467, 10.012, 2.182], [6.118, 10.645, 4.577], [8.562, 1.917, 4.306], [0.707, 3.125, 6.195]], "O": [[6.42, 10.061, 6.334], [0.859, 10.008, 5.015], [6.42, 5.191, 3.755], [7.155, 6.759, 8.461], [7.69, 9.147, 0.685], [3.997, 5.901, 5.872], [0.777, 9.245, 7.946], [1.045, 4.858, 2.405], [0.66, 2.349, 0.111], [7.561, 1.996, 7.487], [5.62, 7.527, 2.523], [2.848, 3.053, 3.516], [1.233, 4.638, 5.199], [0.198, 3.464, 7.922], [2.557, 9.382, 2.764], [9.765, 5.915, 3.926], [10.26, 0.782, 7.356], [6.769, 1.716, 4.866], [8.798, 0.036, 5.122], [3.204, 4.138, 0.536], [5.62, 2.541, 1.807], [6.286, 3.226, 9.358], [2.965, 3.748, 7.785], [3.117, 6.749, 0.926], [5.754, 7.597, 10.676], [7.012, 7.104, 5.437], [4.55, 8.615, 4.76], [2.956, 9.86, 6.458], [4.385, 0.562, 4.057], [4.048, 1.84, 9.862], [10.049, 2.785, 5.051], [5.235, 8.241, 7.585], [2.876, 1.285, 1.471], [8.493, 1.099, 2.605], [8.803, 4.598, 9.084], [1.945, 9.842, 10.651], [9.696, 7.335, 9.504], [10.17, 10.534, 1.216], [6.177, 4.354, 6.962], [0.192, 2.48, 2.607], [9.102, 1.518, 9.875], [9.828, 7.887, 5.926], [6.748, 9.911, 3.041], [1.889, 1.696, 5.958], [4.886, 10.444, 1.056], [8.268, 3.299, 0.884], [4.465, 5.433, 9.199], [0.948, 5.164, 10.177], [1.892, 0.93, 8.465], [0.375, 6.365, 7.431], [4.668, 1.237, 7.039], [1.542, 7.211, 4.368], [0.609, 7.501, 1.663], [8.418, 3.726, 3.495], [3.709, 5.825, 3.278], [8.398, 9.142, 7.808], [4.411, 3.301, 5.489], [3.906, 9.921, 9.046], [9.467, 8.732, 3.123], [2.888, 7.323, 9.042], [5.952, 4.948, 0.97], [8.387, 6.384, 1.29], [8.851, 5.123, 6.275]], "Sn": [[9.682, 1.857, 1.171], [1.026, 9.457, 1.592], [8.31, 0.266, 7.071], [1.911, 3.087, 1.667], [2.596, 8.922, 4.695], [5.258, 6.79, 4.426], [4.976, 3.413, 0.016], [0.178, 1.802, 8.993], [7.905, 7.352, 10.357]]}}, "run_times": ["melt and quench on the learned potential PET-MAD-S 1.6 (with VASP's single points, to correct its pressure), 6 runs (99 to 102 atoms): 1,742 to 4,107 s each on 16 vCPUs (AMD EPYC, Intel Xeon).", "r²SCAN+rVV10 relaxation in VASP, 6 runs (99 to 102 atoms): 657 to 1,339 s each on 16 vCPUs (AMD EPYC, Intel Xeon).", "r²SCAN response to a field in VASP, 4 runs (99 to 102 atoms): 1,254 to 4,072 s each on 16 vCPUs (AMD EPYC, Intel Xeon).", "r²SCAN+rVV10 force constants in VASP, 4 runs (99 to 102 atoms): 1,275 to 2,146 s each on 16 vCPUs (AMD EPYC, Intel Xeon).", "r²SCAN+rVV10 elastic constants in VASP, 6 runs (99 to 102 atoms): 1,861 to 4,607 s each on 16 vCPUs (AMD EPYC, Intel Xeon).", "HSE06 levels in VASP, 4 runs (99 to 102 atoms): 264 to 393 s each on 16 vCPUs (AMD EPYC).", "r²SCAN optical spectrum in VASP, 4 runs (99 to 102 atoms): 1,389 to 3,119 s each on 16 vCPUs (AMD EPYC, Intel Xeon)."]}